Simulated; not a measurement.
{"formula": "Ti5Pt6Al", "space_group": "Cmmm", "property": "Bader charges", "method": {"name": "r²SCAN, with Bader's analysis of the density", "program": "our DFT code", "known_error": "In our tests on over 100 crystals, our DFT code's and VASP's mean charges of an element differed by 0.01 e in the median, and by about 0.3 e at most, in perchlorates, where our DFT code's match a calculation with all the electrons."}, "notes": ["Sites are numbered by element in the order of the structure's list, and are given only where an element's atoms differ by 0.05 e or more.", "A Bader charge is not an oxidation state: in a salt it's usually smaller, and in an alloy it also counts how the atoms share the space.", "Our own script averages the atoms' charges, and gives any maximum of the density on a bond between two like atoms of a non-metal or metalloid to those atoms.", "Electrons between the atoms, as in an electride, count as an atom's unless the density has a maximum there.", "The values leave out spin–orbit coupling.", "The remaining notes are on the crystal's structure and ground state.", "r²SCAN can give a metal moments that are too large, or that the real one lacks, and can choose the wrong order."], "values": {"mean_charges_e": {"Ti": 1.42, "Pt": -1.47, "Al": 1.74}, "charges_of_unlike_sites_e": {"Pt1": -1.53, "Pt2": -1.44}, "mean_basin_volumes_Å3": {"Ti": 9.7, "Pt": 21.2, "Al": 7.0}}, "structure": {"cell": {"a": 3.98, "b": 11.97, "c": 7.674}, "sites": [["Ti", "2a", 0, 0, 0], ["Ti", "4i", 0, 0.3319, 0], ["Ti", "4j", 0, 0.3318, 0.5], ["Pt", "4l", 0, 0.5, 0.2561], ["Pt", "8n", 0, 0.1667, 0.2502], ["Al", "2d", 0, 0, 0.5]], "relaxed_in": "r²SCAN", "starting_structure": "a calculated one from the Alexandria database"}, "ground_state": {"method": "r²SCAN", "program": "our DFT code", "energy_above_hull_meV_per_atom": 28, "magnetic_order": "ferrimagnetic"}, "run_times": {"this_property": ["Our DFT code, r²SCAN single point with Bader charges (12 atoms, 600 k-points, spin-polarised): 66 s on 16 vCPUs (AMD EPYC)."]}}